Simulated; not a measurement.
{"material": "amorphous SiO₂/largely crystalline HfO₂ with an oxide layer of 50% Be and 50% C, at 3.6×10¹⁴ cations/cm²", "family": "thinner and thicker dipole layers between amorphous silica and largely crystalline hafnia", "design": {"dopant": "Be", "codopant": "C", "share": 50, "cations": 4}, "added_cations_1e14_per_cm2": {"Be": 1.81, "C": 1.81}, "method": "Learned potentials made this structure. NEP89 quenched the two films, and PET-MAD relaxed them, and then, with every mass set to 25 u, melted the middle of the stack at 5000 K, held it at 3200 K for 4.5 ps, cooled it to 1400 K in 9 ps and then to 100 K, and relaxed it. r²SCAN at 500 eV (PAW, Γ point, dipole correction) then relaxed it for up to 12 steps, towards 0.12 eV/Å. Atoms tagged 0 stayed where the potentials put them, and those tagged 2 moved as one body. The undoped stacks' and crystalline oxides' values were calculated beforehand in the DFT code, with the same PAW files. A threshold shift is the vacuum step of a blank, which is the same stack with a layer of HfO₂, less this stack's. In trials with C alone, at eight cations a cell, no chain of bonds joined the silica to the hafnia in 12 of 16 cells. The shift of such a cell is that of two separate faces with the oxide between them, and not of a bonded gate stack. About half of the carbon was free CO₂. The blank's layer has as many cations as this one. What HSE06 adds to the blank is taken from a blank with eight. No cell was tested for whether bonds still join the silica to the hafnia.", "check_against_measurements": "At this dose the method failed its check. With La, Al and Y, mean shifts from the blank were 0.165 V off, where predicting no shift gives 0.166, though the three came out in the measured order. From the stack with no layer, which wasn't the check's zero, they were 0.05 V off. The measured values were interpolated or scaled from other doses, and the other elements and quantities are unchecked at this one. No measured shift was compared for Be. No measured shift was compared for C.", "limits": "There is no silicon channel, gate metal or fixed charge, and the layer was put at the interface by hand. The potentials have no explicit long-range electrostatics. PET-MAD's energies favour large dipoles more than r²SCAN's do, so it probably exaggerates differences between layers. The slab's free faces can set its gap. The melt's height is fixed by an assumed volume for each oxide, which the added thickness mostly repeats.", "note": "This is one small glass. Its step scatters from glass to glass by 0.6 to 1.2 V, depending on the layer, so only the mean of many is a prediction. A state's shares are as the DFT code divides it among the atoms, and another division would give other shares.", "zero_of_the_shifts": "The blank only adds HfO₂ to HfO₂, which should shift nothing, yet its vacuum step lies 0.21 ± 0.05 V from that of the stack with no layer, for an unknown cause. So the zero of these shifts is unsure by about that much, and those from the blank were mostly more negative than the measured ones. This layer's mean shift is negative from the blank and positive from the stack with no layer, so the calculation doesn't show which way it moves a threshold.", "threshold_shift_of_all_cells_V": {"mean": -0.078, "standard_error": 0.097, "cells": 120, "mean_from_the_stack_with_no_layer": 0.145}, "r2SCAN": {"vacuum_step_hafnia_less_silica_eV": -0.67, "slab_gap_eV": 4.424, "highest_filled_state_shares": {"O": 0.96, "Si": 0.0, "Hf": 0.04, "C": 0.0, "Be": 0.0}, "lowest_empty_state_shares": {"O": 0.39, "Si": 0.0, "Hf": 0.6, "C": 0.0, "Be": 0.0}, "threshold_shift_V": -0.741, "largest_force_left_eV_per_angstrom": 0.074, "dopants": {"Be": {"effective_coordination_number": 3.8, "oxygen_bond_angstrom": 1.641, "share_of_its_oxygens_on_Si": 0.0, "share_of_its_oxygens_on_Hf": 0.75}, "C": {"effective_coordination_number": 2.94, "oxygen_bond_angstrom": 1.279, "share_of_its_oxygens_on_Si": 0.0, "share_of_its_oxygens_on_Hf": 0.67}}, "Si_O_Si_bridges": 48, "oxygens_on_one_Si": 1, "O_O_bonds": 0}, "structure_from_the_learned_potentials": {"cell_angstrom": [10.5, 10.5, 28.0], "elements": "O Si O Si O O Si Si O Si O Si O O O O Si O O O O Si Si O O O Si O O O O O Si O O O O Si O O O O Si O O Si Si Si O O O Si O O Si O O O O O O Si Si O O O O O Si Si Si Si O Hf O O Hf O O O Hf Hf O O O Hf O Hf O Hf O O Hf O O O O Hf O O O O O Hf Hf O O Hf Hf O O Hf Hf O Hf O O Hf O O O O O O O O Hf O Hf O Hf O O O O O O Hf O O O Hf Hf Hf C O O O O O C O Be Be", "tags": "0011100001111100010101111001100101010111011010111111001101100000000000111122222221121211112122221211111121212222222221211112222111221212111121111111111111", "positions_angstrom": [[10.264, 2.8, 5.477], [2.263, 7.018, 7.021], [4.228, 5.782, 12.682], [7.54, 0.55, 11.953], [4.213, 7.366, 10.644], [3.798, 2.827, 8.266], [10.419, 5.594, 7.516], [8.931, 3.667, 5.985], [3.517, 6.931, 6.018], [4.95, 7.111, 12.076], [5.543, 1.871, 9.865], [4.147, 2.684, 9.811], [8.215, 4.552, 11.804], [4.813, 10.016, 10.738], [2.628, 7.058, 8.601], [5.298, 7.05, 7.842], [6.586, 6.3, 8.434], [8.893, 0.186, 12.728], [7.691, 7.498, 8.499], [8.848, 6.73, 10.699], [1.378, 5.684, 6.838], [0.002, 0.9, 12.67], [4.881, 10.054, 12.356], [9.05, 2.65, 9.986], [0.464, 0.166, 11.212], [4.754, 1.205, 6.325], [3.985, 2.627, 6.662], [7.344, 0.043, 10.426], [1.666, 1.212, 13.081], [5.816, 10.239, 8.295], [1.142, 0.468, 6.107], [4.675, 8.514, 12.899], [9.658, 3.0, 8.547], [4.017, 0.837, 12.853], [2.437, 2.69, 6.113], [2.901, 3.478, 12.606], [10.167, 6.987, 8.293], [7.556, 5.892, 11.175], [4.261, 4.127, 10.529], [6.363, 10.436, 12.857], [7.506, 3.908, 5.199], [1.651, 8.384, 10.601], [5.878, 0.29, 9.78], [3.308, 9.922, 7.417], [9.995, 2.477, 12.396], [5.055, 7.336, 6.255], [0.612, 9.546, 10.044], [9.075, 7.57, 9.335], [6.605, 5.585, 9.886], [7.426, 2.16, 11.982], [9.602, 8.991, 9.826], [3.358, 4.781, 11.728], [1.452, 8.335, 6.513], [1.031, 9.946, 8.513], [2.647, 7.151, 10.201], [2.999, 1.838, 10.631], [5.306, 8.948, 6.031], [2.246, 5.746, 10.985], [6.553, 6.799, 12.104], [5.923, 6.235, 5.389], [10.247, 4.506, 8.699], [1.723, 9.815, 7.092], [6.281, 4.722, 5.96], [6.855, 5.044, 7.45], [4.933, 3.802, 6.032], [8.547, 2.899, 7.368], [9.44, 5.187, 6.295], [0.447, 2.175, 7.962], [0.943, 2.064, 6.392], [4.836, 10.209, 6.989], [2.889, 1.876, 12.258], [8.716, 3.034, 11.542], [1.99, 3.355, 17.588], [8.567, 0.595, 15.152], [0.6, 6.399, 22.737], [0.595, 8.841, 22.799], [9.35, 2.453, 22.376], [2.346, 6.448, 20.779], [4.096, 6.398, 22.736], [2.347, 1.201, 20.795], [2.346, 7.694, 22.368], [3.828, 4.067, 17.299], [2.718, 6.06, 16.848], [9.347, 9.173, 20.986], [3.278, 4.651, 15.289], [5.849, 2.453, 22.377], [3.978, 0.157, 19.221], [5.79, 1.002, 18.677], [1.84, 6.313, 14.807], [2.52, 6.769, 18.79], [5.844, 6.452, 20.778], [0.848, 8.705, 15.787], [0.599, 5.035, 21.261], [2.347, 3.919, 20.979], [7.598, 8.841, 22.801], [0.598, 3.597, 22.795], [7.644, 0.179, 19.23], [9.347, 7.697, 22.369], [7.749, 2.369, 15.455], [4.175, 7.703, 18.816], [5.999, 7.554, 16.897], [5.804, 4.75, 17.125], [4.279, 2.341, 18.074], [10.482, 9.321, 17.636], [4.097, 10.287, 21.277], [0.562, 10.464, 19.144], [9.35, 6.449, 20.782], [9.524, 6.451, 18.63], [7.599, 10.289, 21.279], [5.849, 3.923, 20.982], [7.599, 1.155, 22.754], [2.348, 2.45, 22.377], [0.597, 10.287, 21.278], [9.351, 3.919, 20.977], [7.601, 5.035, 21.258], [0.601, 1.154, 22.753], [4.096, 8.839, 22.797], [9.153, 1.648, 18.746], [4.099, 1.153, 22.752], [7.667, 5.632, 18.937], [4.019, 5.15, 19.033], [10.48, 0.44, 14.352], [7.255, 2.53, 18.37], [5.849, 9.177, 20.989], [7.601, 3.598, 22.792], [5.848, 1.205, 20.795], [5.847, 7.695, 22.368], [0.839, 7.767, 18.608], [5.648, 9.139, 15.825], [0.514, 2.419, 19.194], [4.097, 5.035, 21.26], [2.346, 9.174, 20.986], [8.921, 8.206, 17.998], [9.348, 1.2, 20.796], [7.445, 9.538, 15.089], [7.596, 6.4, 22.732], [3.734, 9.542, 15.163], [2.291, 1.462, 18.642], [9.366, 0.512, 17.001], [1.83, 0.511, 16.89], [4.097, 3.596, 22.793], [7.666, 3.783, 16.835], [1.937, 10.283, 15.136], [5.757, 6.419, 18.46], [9.33, 6.122, 15.529], [9.716, 6.781, 14.522], [10.188, 6.218, 16.545], [0.66, 5.201, 19.092], [8.284, 5.434, 15.632], [9.496, 3.579, 17.642], [2.592, 5.673, 15.58], [5.816, 0.144, 16.943], [0.562, 3.725, 18.295], [0.598, 7.203, 15.316]]}, "structure_after_r2SCAN": {"cell_angstrom": [10.5, 10.5, 28.0], "elements": "O Si O Si O O Si Si O Si O Si O O O O Si O O O O Si Si O O O Si O O O O O Si O O O O Si O O O O Si O O Si Si Si O O O Si O O Si O O O O O O Si Si O O O O O Si Si Si Si O Hf O O Hf O O O Hf Hf O O O Hf O Hf O Hf O O Hf O O O O Hf O O O O O Hf Hf O O Hf Hf O O Hf Hf O Hf O O Hf O O O O O O O O Hf O Hf O Hf O O O O O O Hf O O O Hf Hf Hf C O O O O O C O Be Be", "tags": "0011100001111100010101111001100101010111011010111111001101100000000000111122222221121211112122221211111121212222222221211112222111221212111121111111111111", "positions_angstrom": [[10.264, 2.8, 5.477], [2.263, 7.018, 7.021], [4.246, 5.776, 12.673], [7.58, 0.532, 11.92], [4.217, 7.362, 10.641], [3.798, 2.827, 8.266], [10.419, 5.594, 7.516], [8.931, 3.667, 5.985], [3.517, 6.931, 6.018], [4.964, 7.107, 12.068], [5.557, 1.875, 9.865], [4.159, 2.683, 9.81], [8.228, 4.541, 11.794], [4.835, 10.005, 10.73], [2.628, 7.058, 8.601], [5.298, 7.05, 7.842], [6.586, 6.3, 8.434], [8.939, 0.149, 12.667], [7.691, 7.498, 8.499], [8.855, 6.722, 10.688], [1.378, 5.684, 6.838], [0.026, 0.896, 12.651], [4.91, 10.056, 12.348], [9.053, 2.643, 9.98], [0.496, 0.167, 11.191], [4.754, 1.205, 6.325], [3.985, 2.627, 6.662], [7.367, 0.046, 10.39], [1.702, 1.168, 13.051], [5.816, 10.239, 8.295], [1.142, 0.468, 6.107], [4.703, 8.513, 12.889], [9.658, 3.0, 8.547], [4.086, 0.869, 12.83], [2.437, 2.69, 6.113], [2.911, 3.466, 12.594], [10.167, 6.987, 8.293], [7.568, 5.882, 11.171], [4.276, 4.126, 10.525], [6.404, 10.413, 12.82], [7.506, 3.908, 5.199], [1.652, 8.369, 10.602], [5.89, 0.294, 9.777], [3.308, 9.922, 7.417], [10.031, 2.474, 12.371], [5.055, 7.336, 6.255], [0.62, 9.536, 10.04], [9.076, 7.572, 9.333], [6.614, 5.583, 9.882], [7.461, 2.14, 11.983], [9.608, 8.989, 9.824], [3.369, 4.774, 11.727], [1.452, 8.335, 6.513], [1.031, 9.946, 8.513], [2.653, 7.142, 10.203], [3.014, 1.832, 10.621], [5.306, 8.948, 6.031], [2.256, 5.738, 10.982], [6.565, 6.793, 12.091], [5.923, 6.235, 5.389], [10.247, 4.506, 8.699], [1.723, 9.815, 7.092], [6.281, 4.722, 5.96], [6.855, 5.044, 7.45], [4.933, 3.802, 6.032], [8.547, 2.899, 7.368], [9.44, 5.187, 6.295], [0.447, 2.175, 7.962], [0.943, 2.064, 6.392], [4.836, 10.209, 6.989], [2.918, 1.865, 12.25], [8.738, 3.028, 11.539], [1.888, 3.338, 17.568], [8.528, 0.589, 15.114], [0.483, 6.402, 22.69], [0.478, 8.844, 22.751], [9.233, 2.456, 22.328], [2.229, 6.451, 20.731], [3.979, 6.401, 22.688], [2.23, 1.204, 20.747], [2.229, 7.697, 22.32], [3.735, 4.016, 17.245], [2.617, 6.037, 16.762], [9.229, 9.176, 20.938], [3.167, 4.583, 15.231], [5.732, 2.456, 22.329], [3.859, 0.154, 19.173], [5.688, 0.968, 18.625], [1.741, 6.244, 14.724], [2.404, 6.708, 18.726], [5.727, 6.455, 20.73], [0.796, 8.649, 15.708], [0.482, 5.038, 21.213], [2.23, 3.922, 20.931], [7.481, 8.844, 22.753], [0.48, 3.6, 22.747], [7.543, 0.157, 19.179], [9.23, 7.7, 22.321], [7.67, 2.339, 15.41], [4.051, 7.649, 18.74], [5.912, 7.514, 16.832], [5.693, 4.719, 17.076], [4.182, 2.275, 17.947], [10.439, 9.296, 17.57], [3.98, 10.29, 21.229], [0.449, 10.457, 19.093], [9.233, 6.452, 20.734], [9.414, 6.464, 18.586], [7.481, 10.292, 21.231], [5.732, 3.926, 20.934], [7.482, 1.158, 22.706], [2.231, 2.454, 22.329], [0.48, 10.29, 21.23], [9.234, 3.922, 20.929], [7.484, 5.038, 21.21], [0.484, 1.157, 22.706], [3.978, 8.842, 22.749], [9.05, 1.619, 18.693], [3.982, 1.156, 22.704], [7.564, 5.627, 18.88], [3.901, 5.106, 18.977], [10.472, 0.475, 14.336], [7.138, 2.496, 18.308], [5.731, 9.18, 20.941], [7.484, 3.601, 22.744], [5.731, 1.208, 20.747], [5.73, 7.698, 22.32], [0.749, 7.756, 18.574], [5.625, 9.098, 15.756], [0.396, 2.407, 19.151], [3.98, 5.038, 21.212], [2.229, 9.176, 20.938], [8.85, 8.207, 17.906], [9.231, 1.203, 20.748], [7.434, 9.517, 15.057], [7.478, 6.403, 22.684], [3.705, 9.558, 15.098], [2.175, 1.443, 18.601], [9.298, 0.48, 16.952], [1.741, 0.428, 16.86], [3.98, 3.599, 22.745], [7.561, 3.754, 16.79], [1.889, 10.23, 15.1], [5.646, 6.382, 18.397], [9.242, 6.103, 15.495], [9.622, 6.738, 14.469], [10.112, 6.206, 16.497], [0.54, 5.184, 19.036], [8.186, 5.431, 15.627], [9.384, 3.552, 17.588], [2.494, 5.619, 15.513], [5.747, 0.073, 16.908], [0.438, 3.706, 18.249], [0.522, 7.15, 15.257]]}, "run_times": ["melt and quench of 2 cells with the learned potential PET-MAD, 64 runs (154 atoms): 2,190 to 4,213 s each on 4 vCPUs (AMD EPYC, Intel Xeon).", "r²SCAN relaxation, 121 runs (154 atoms): 111 to 4,008 s each on 16 vCPUs (AMD EPYC, Intel Xeon).", "HSE06 single point, 4 runs (154 atoms): 328 to 388 s each on 16 vCPUs (AMD EPYC)."]}